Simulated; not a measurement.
{"formula": "NiSc2TiO6", "space_group": "R3", "property": "band gap", "method": {"name": "HSE06, without phonons or spin–orbit coupling", "program": "dft", "known_error": "In our tests on 44 magnetic insulators of 3d metals, HSE06 missed the measured gap, mostly an edge of absorption, by 0.7 eV on average, and was usually too wide."}, "notes": ["Whether the gap is direct is judged in the zone of the magnetic cell, which is twice as large as the crystal's primitive cell and folds its bands.", "Excitations within a partly filled d shell can absorb light far below this gap.", "The remaining notes are on the crystal's structure and ground state.", "r²SCAN+U can choose the wrong magnetic order, or give one to a crystal that really has none."], "structure": {"cell": {"a": 5.196, "c": 13.939}, "sites": [["Ni", "3a", 0, 0, 0], ["Sc", "3a", 0, 0, 0.2104], ["Sc", "3a", 0, 0, 0.7069], ["Ti", "3a", 0, 0, 0.4992], ["O", "9b", 0.0084, 0.371, 0.7697], ["O", "9b", 0.0099, 0.7124, 0.599]], "relaxed_in": "r²SCAN+U (U = 2.4 eV on Ni and 1.4 eV on Ti)", "starting_structure": "a calculated one from the Alexandria database"}, "values": {"band_gap_eV": 4.61, "gap_type": "indirect", "least_direct_gap_eV": 4.66, "sizes_of_the_largest_moments_within_atomic_spheres_μB": {"Ni": 1.71}}, "ground_state": {"method": "r²SCAN+U", "program": "dft", "energy_above_hull_meV_per_atom": 24, "band_gap_eV": 3.55, "magnetic_order": "antiferromagnetic"}, "run_times": {"this_property": ["HSE06 single point with band energies (20 atoms, 32 k-points, bands at 4 k-points, spin-polarised): 61 s on 16 vCPUs (AMD EPYC)."]}}